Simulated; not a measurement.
{"formula": "Ag2Zn2Al", "space_group": "C2/c", "property": "electric field gradients and quadrupole couplings", "method": {"name": "r²SCAN", "program": "dft", "known_error": "In our tests on 74 crystals, 83 quadrupole couplings of various elements lay typically 10% from the measured ones, and within 25% four times in five, though small ones can be far off."}, "notes": ["The gradients are for atoms at rest. Vzz is the tensor's principal value of largest size. A coupling is the size of eQVzz/h, for the isotope's tabulated quadrupole moment Q (Stone, IAEA, INDC(NDS)-0833, 2021)."], "caution": "Some of these results are doubtful; see the notes after them.", "structure": {"cell": {"a": 9.313, "b": 4.969, "c": 7.191, "beta": 110.77}, "sites": [["Ag", "8f", 0.1943, 0.1581, 0.1491], ["Zn", "8f", 0.1011, 0.3396, 0.4511], ["Al", "4e", 0, 0.8266, 0.25]], "relaxed_in": "r²SCAN", "starting_structure": "a calculated one from the Alexandria database"}, "values": {"sites": {"Ag": {"Vzz_1e21_V_per_m2": -0.92, "asymmetry": 0.63}, "Zn": {"Vzz_1e21_V_per_m2": 0.91, "asymmetry": 0.99, "isotope": "67Zn", "quadrupole_coupling_size_MHz": 2.69, "highest_NQR_line_MHz": 0.712}, "Al": {"Vzz_1e21_V_per_m2": -0.72, "asymmetry": 0.98, "isotope": "27Al", "quadrupole_coupling_size_MHz": 2.55, "highest_NQR_line_MHz": 0.679}}}, "ground_state": {"method": "r²SCAN", "program": "dft", "energy_above_hull_meV_per_atom": 13, "magnetic_order": "none"}, "notes_on_the_results": {"notes": ["By Löwdin's projections, Al's p orbital along the axis of Vzz holds 1.07 electrons, and the two across it 1.06 each on average. These counts move charge from anions to cations, so they compare only between sites with like neighbours, and to about 0.03 electron. In our tests an imbalance of under 0.2 electron followed the gradient poorly.", "At Ag and Zn, a coarser mesh of k-points may change the gradient by up to a quarter, or by 0.04 × 10²¹ V/m² where it is small.", "Where the asymmetry is near 1, Vzz's sign and axis say little."]}, "run_times": {"this_property": ["r²SCAN single point with electric field gradients, 2 runs (10 atoms): 17 s (1,280 k-points) and 33 s (2,800 k-points) on 16 vCPUs (AMD EPYC).", "r²SCAN single point (10 atoms, 576 k-points): 15 s on 16 vCPUs (AMD EPYC).", "Together these used 17 vCPU-minutes."]}}